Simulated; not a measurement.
{"formula": "EuOI", "space_group": "P4/nmm", "property": "dilute substitutional solute", "of": {"solute": "Fe"}, "method": {"name": "r²SCAN+rVV10 supercell, relaxed in a fixed cell and corrected for its strain", "program": "dft", "known_error": "In pure non-magnetic metals, plain r²SCAN missed 22 measured heats of solution by 0.13 eV on average and up to 0.5, 32 changes of volume by 0.6 Å³ and up to 3.8, with transition metals' the worst, and 18 bindings with a vacancy by 0.07 eV and up to 0.2, and all three heats at saturation were 0.3 to 0.7 eV too high; no compound was checked; no magnet was checked in this functional."}, "notes": ["One atom of Fe took the place of one of Eu or O or I in a ferromagnetic supercell of 48 atoms that repeats every 11.3 Å, and the atoms were relaxed in the fixed cell. Each of three unlike sites was calculated.", "The values leave out spin–orbit coupling.", "The remaining notes are on the crystal's structure and ground state.", "r²SCAN can make the volume of a compound of divalent Eu 5% too small. It also binds trivalent Eu too weakly, by about 0.6 eV for each Eu atom beyond its usual error, in our test against measurement."], "caution": "Some of these results are doubtful; see the notes after them.", "structure": {"origin_choice": 2, "cell": {"a": 3.98, "c": 9.267}, "sites": [["Eu", "2c", 0.25, 0.25, 0.1236], ["O", "2a", 0.75, 0.25, 0], ["I", "2c", 0.25, 0.25, 0.6694]], "relaxed_in": "r²SCAN+rVV10", "starting_structure": "a measured one from the Crystallography Open Database"}, "values": {"heat_of_solution_from_its_element_eV": null, "heat_of_solution_at_saturation_eV": null, "change_of_volume_Å3_per_solute_atom": null}, "ground_state": {"method": "r²SCAN+rVV10", "program": "dft", "energy_above_hull_meV_per_atom": 0, "magnetic_order": "ferromagnetic"}, "notes_on_the_results": {"notes": ["With the Fe on O, a check fails. It seems to shift the Fermi level of so small a supercell, which can make its energy far too high. So the numbers below are only as calculated, and none counts as a value.", "Its heat of solution on Eu is −0.95 eV, counted from ferromagnetic bcc Fe (space group Im-3m), so dissolving it gives off heat. By these energies the host can't form from its gas at 1000 K and 1 bar, so that is in the growth that needs the least of it, with a chemical potential, counted from the element at 0 K, of −5.30 eV for Eu, in equilibrium with solid Eu₂O₂I from our own calculations and solid Eu₂O₃. The heat would be −0.89 eV on O and 0.15 eV on I. So those differences needn't be site preferences. The Fe prefers the site of Eu to that of O by 0.79 eV where the host is grown poorest in Eu or I, and the site of O to that of Eu by 0.66 eV where it is poorest in O. At saturation the heat on O is −0.37 eV, with chemical potentials, counted from the elements at 0 K, of −0.52 eV for Fe and −2.54 eV for O, in equilibrium with solid Eu₂O₂I from our own calculations, solid EuI₂ from the Materials Project and solid Fe₃O₄ from the Materials Project. That heat depends on how stable solid Eu₂O₂I really is, for which only a predicted structure was used. With little or no cost even then, it may dissolve far beyond the dilute limit, or form a compound that isn't listed. r²SCAN puts the magnetic metal Fe too low in energy beside many of its compounds, so a heat that is counted from it may be some tenths of an eV too high, above all where the solute loses its moment.", "With the Fe on Eu, relaxing moves the nearest atoms: 4 O by 0.07 Å inwards. The Fe ends 1.24 Å off the site, and as nearest neighbours has 4 O at 1.82 Å. By the cell's stress and the host's bulk modulus, each atom of Fe would shrink the crystal by 1.8 Å³, or 7% of a mean atom's volume. The Fe has a moment of 2.90 μB, along the host's. It changes the crystal's net moment by −1.00 μB.", "With the Fe on I, a check fails. It seems to shift the Fermi level of so small a supercell, which can make its energy far too high. That bears only on a much dearer site's figure.", "No site between the atoms was calculated. Each cell was relaxed again after the Fe had been pushed 0.3 Å off its place, so that no symmetry could hold it. That lowered the cell's energy by 2.27 eV for the lone Fe on O, and the results above are for that form. A lower form may still have been missed. Zero-point motion and the entropy of vibrations are left out.", "The remaining notes are on the crystal's structure and ground state.", "Its Eu has a moment of about 6 μB, which marks it as trivalent, or nearly so. The real trivalent ion has no moment in its ground state, since its orbital moment, which is left out here, cancels its spin. r²SCAN+rVV10 also puts its one empty majority-spin 4f level at or just above the Fermi level, which closes any real gap or makes it far too narrow.", "r²SCAN puts europium's filled 4f states too high, which often closes a gap, and then makes its magnetic order unreliable. In that functional the crystal's electrons nearly fill whole bands, so the real one may well be a semiconductor.", "Spin–orbit coupling takes the ground state's density of states at the Fermi level from 0.68 to 0.99 per eV per atom. So large a change may come from a sharp peak, and is then unreliable.", "r²SCAN+rVV10 can choose the wrong magnetic order in a metal."]}, "run_times": {"this_property": ["Choice of a supercell: 2 s on 16 vCPUs (AMD EPYC).", "r²SCAN+rVV10 single point, 14 runs (spin-polarised): from 13 s (6 atoms, 1,000 k-points) to 6.6 min (48 atoms, 16 k-points) on 16 vCPUs (Intel Xeon), summing to 35 min.", "r²SCAN+rVV10 single point (48 atoms, 5×5×5 k-mesh, spin-polarised): 12 min on 32 vCPUs (Intel Xeon).", "r²SCAN+rVV10 relaxation in a fixed cell, 11 runs (48 atoms, 16 k-points, spin-polarised): from 79 s (5 steps) to 14 min (17 steps) on 16 vCPUs (Intel Xeon), summing to 49 min.", "Together these used 29 vCPU-hours.", "Its runs, timed or not, include those on the perfect crystal, but not any shared ones behind its elements' energies and its competing phases."]}}